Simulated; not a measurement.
{"formula": "BaEr2ZnO5", "space_group": "Pnma", "property": "the electronic and static permittivities, Born charges and optical vibrations at Γ", "method": {"name": "the dielectric response, starting from the crystal as relaxed in LDA", "program": "our DFT code", "run_in": "LDA", "as_run": ["Our DFT code calculated the response to a field and the vibrations at Γ by perturbation theory in LDA, for the relaxed crystal."], "by_quantity": ["birefringence: LDA, of the electrons alone, at long wavelengths; in size", "refractive index: LDA, of the electrons alone, at long wavelengths"], "in_general": "Perturbation theory gives the electronic permittivity and, except in most magnets, the Born charges. Where it can't take the ground state's functional, another stands in. Harmonic vibrations give the ions' part. Against measurements, r²SCAN's electronic permittivity was typically 5% off (HSE06's 2%), at worst 31% high or 66% low, and the top frequency 3%. Across 120 crystals, r²SCAN's static permittivity was typically 4% off below 20, and 21% above. Our DFT code gives the electrons' response and force constants. A repeat uses VASP. Our own scripts take slopes where runs give only forces or Berry phases, impose symmetry and sum rules, find the modes, and apply Gonze and Lee's formulas.", "caveats": ["Our PAW files hold the 4f electrons of Er in the core, as those of a trivalent ion, so its 4f moments and levels are left out unless a method treats that shell by name."]}, "notes": ["Our DFT code calculated the response to a field and the vibrations at Γ by perturbation theory in LDA, for the relaxed crystal."], "structure": {"cell": {"a": 12.026, "b": 5.573, "c": 6.881}, "sites": [["Ba", "4c", 0.1003, 0.25, 0.0777], ["Er", "4c", 0.2076, 0.25, 0.6216], ["Er", "4c", 0.4253, 0.25, 0.9018], ["Zn", "4c", 0.3489, 0.25, 0.3095], ["O", "4c", 0.3989, 0.25, 0.5777], ["O", "8d", 0.065, 0.5013, 0.666], ["O", "8d", 0.2243, 0.0001, 0.361]], "relaxed_in": "LDA", "starting_structure": "a measured one from the Crystallography Open Database"}, "values": {"electronic_permittivity": 4.6, "static_permittivity": 18.3, "refractive_index": 2.146, "birefringence": 0.022, "lowest_optical_vibration_at_Γ_in_cm⁻¹": 57, "highest_vibration_at_Γ_without_the_longitudinal_shift_in_cm⁻¹": 627, "highest_vibration_at_Γ_with_the_longitudinal_shift_in_cm⁻¹": 627}, "notes_on_the_results": {"notes": ["Electronic permittivity ε∞, with the ions held: 4.65 along a, 4.60 along b and 4.56 along c, with a mean of 4.60. Well below the gap and above the vibrations, the mean gives a refractive index of 2.146, and the birefringence is 0.022.", "Born charges in e, as means over directions, with their range over an element's sites: Ba +2.82, Er +3.71 to +3.82, Zn +2.03, O −2.51 to −2.43.", "Static permittivity, with the ions free and the cell held: 17.4 along a, 19.8 along b and 17.6 along c, with a mean of 18.3. Of the 13.7 that the ions add to the mean, 1.90 comes from the vibration at 312 cm⁻¹ (kinetic energy 81% O and 11% Zn), 1.87 from that at 231 cm⁻¹ (92% O) and 1.67 from that at 284 cm⁻¹ (80% O and 13% Er). The lowest vibration that adds 0.1 or more is at 77 cm⁻¹ (71% Ba and 25% Er), and adds 0.15. The polar vibrations' mean frequency, weighted by what each adds and taken over inverse squares, is 174 cm⁻¹.", "Optical vibrations at Γ, without the longitudinal shift, run from 57 to 627 cm⁻¹, and number 105. The lowest one's kinetic energy is 53% Er, 21% Ba and 17% O, and the highest one's 99% O. With the field that a long polar wave brings, the polar vibrations reach 626 cm⁻¹ at most, so the highest frequency is still the 627 of one that isn't polar."]}, "run_times": {"this_calculation": ["Our DFT code, LDA DFPT Γ-point phonons, permittivity and Born charges with their ground state (36 atoms, 24 k-points, 192-point k-mesh for the field's response in a reduced basis): 14 min on 16 vCPUs (AMD EPYC)."]}}